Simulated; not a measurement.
{"formula": "Sr3Ru2Sn7", "space_group": "Cmmm", "property": "Mössbauer parameters", "of": {"nucleus": "99Ru"}, "method": {"name": "r²SCAN", "program": "dft", "known_error": "In our tests its isomer shifts missed 11 measured ones by 0.06 mm/s on average, of a range of 1.9."}, "notes": ["The parameters are for atoms at rest. Velocities are for the γ ray of 89.4 keV. The coupling is eQVzz, for the excited level's tabulated quadrupole moment Q of +231 mb (Stone, IAEA, INDC(NDS)-0833, 2021).", "The isomer shift is against Ru metal, from the density at the nucleus by a straight line that is fitted to the measured shifts of 11 sites. Four of those are complex ions, which we calculated in salts of our own choice. We haven't compared this nucleus's calculated couplings with measured ones.", "Spin–orbit coupling is left out, which can move the gradients at and beside Sn. In our tests it moved some heavy elements' by next to nothing, and Bi's in Bi₂Se₃ by over half."], "values": {"sites": {"Ru": {"isomer_shift_mm_per_s": -0.49, "quadrupole_coupling_mm_per_s": -0.2, "Vzz_1e21_V_per_m2": -2.52, "asymmetry": 0.79, "Vzz_axis": "along b (towards a neighbouring Sn)"}}}, "structure": {"cell": {"a": 4.76, "b": 28.076, "c": 4.801}, "sites": [["Sr", "2a", 0, 0, 0], ["Sr", "4j", 0, 0.317, 0.5], ["Ru", "4i", 0, 0.1257, 0], ["Sn", "2c", 0.5, 0, 0.5], ["Sn", "4i", 0, 0.2179, 0], ["Sn", "4i", 0, 0.412, 0], ["Sn", "4j", 0, 0.0874, 0.5]], "relaxed_in": "r²SCAN", "starting_structure": "a calculated one from the Alexandria database"}, "ground_state": {"method": "r²SCAN", "program": "dft", "energy_above_hull_meV_per_atom": 51, "magnetic_order": "none"}, "notes_on_the_results": {"notes": ["By Löwdin's projections, Ru's d orbitals hold 7.62 electrons, and dxy + dx²−y² − (dxz + dyz)/2 − dz² is −0.07, with z along the axis of Vzz. These counts move charge from anions to cations, so they compare only between sites with like neighbours, and to about 0.03 electron. A positive imbalance makes Vzz more positive, but uneven p orbitals, which aren't counted, often outweigh it."]}, "run_times": {"this_property": ["r²SCAN single point with electric field gradients, 2 runs (12 atoms): 16 s (630 k-points) and 16 s (432 k-points) on 16 vCPUs (AMD EPYC).", "r²SCAN single point (12 atoms, 432 k-points): 22 s on 16 vCPUs (AMD EPYC).", "Together these used 14 vCPU-minutes."]}}